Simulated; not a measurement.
{"subject": "A step of wet etching: the Si–Si bond of SiH₃–SiH₃, attacked in water by HO₂⁻, as an oxidant, with 3 further water molecules", "context": "The cluster is a free molecule that stands for one site of silicon, with no lattice to hold it. The etchant is met in the SC-1 clean. Clusters and etchants are crossed systematically, so this needn't be a workable etch, and one step's rate isn't a film's etch rate.", "cluster_smiles": "[SiH3:1][SiH3:2]", "etchant_smiles": "[O-:3][OH:4]", "numbered_atoms": "1 is the centre, 2 leaves it, and 3 or an atom like it attacks, and parts from 4. Protons on N, O, S and halogens are free to move, so the names are of the starting forms.", "total_charge": -1, "method": {"search": "A learned potential (OrbMol-v2), with a correction for the solvent that we fitted to DFT, searched at random for the complexes, intermediates and saddles, with protons passing directly or by way of the other molecules. It kept only paths on which the named etchant breaks the named bond, though a water may bind the centre too, and which leave the cluster's other bonds whole. So an attack by another of the molecules, on another bond or on a capping group may be faster. Most of that search ran on a quicker network that we taught to copy the potential, which then refined the lowest. All structures are closed shells, so no path by way of radicals, or of the solid's own electrons and holes, was searched.", "structures_and_vibrations": "B3LYP-D4 in PySCF, in a C-PCM continuum of water with SMD's radii (but at least 2 Å for metals), then converged the lowest candidates, followed each saddle downhill to both its ends by relaxations in short steps, and gave the vibrations, by differences of its forces. Its basis is def2-SVP on H to F, and def2-TZVP on heavier atoms without the main groups' f functions, with diffuse functions on N, chalcogens and halogens. Every structure, vibration and energy here is from DFT or beyond. ", "energies": "Final energies are single points by PySCF, in the def2-TZVPD basis with density fitting, in SMD's continuum of water at 25 °C, with SMD18's radii for Br and I and at least 2 Å for each metal. Elements past Kr have def2's scalar-relativistic core potentials, and there is no other relativity, no spin–orbit coupling and no counterpoise correction. The second continuum is C-PCM, with 1.2 times the van der Waals radii (1.32 Å for H, and at least 2.4 Å for metals) and no surface tensions. The values in a vacuum are on the same structures. There most ions with two or more negative charges don't bind their last electrons, which only the basis holds in. CCSD(T) is a composite estimate of its basis limit in a vacuum, with ωB97M-V's solvation energy added: Hartree–Fock in quadruple zeta, MP2's correlation extrapolated from triple and quadruple zeta (both by PySCF), and Psi4's DLPNO-CCSD(T) less its local MP2 in triple zeta, with its normal cut-offs, but for a tight one on pairs and looser ones on triples. The bases are jun-cc-pV(n+d)Z for H, B to F and Al to Cl, cc-pwCVnZ for the d block, and aug-cc-pwCVnZ less its highest diffuse shell for the heavier p block, with core potentials from Cu on. The d block's outer cores and the heavier p block's d shells are correlated, and other cores are frozen. On 14 small reactions of ours, the local approximation was 0.014 eV (0.6% of their mean size) from canonical CCSD(T) on average, and at most 0.04 eV (3%), and bound every complex a little too weakly.", "charges_and_bond_orders": "Charges, Wiberg's bond orders (both in intrinsic atomic orbitals) and frontier levels are ωB97M-V's in SMD. Atoms are numbered by their lines in that point's own structure, and angles are in degrees.", "free_energies": "A free energy adds to each method's energy the zero-point and thermal terms of a rigid rotor and harmonic oscillator, with Grimme's free-rotor entropy for soft modes, at 1 mol/L. Each state is the lowest arrangement that was found for it, with no symmetry number or entropy of conformers, so values are for one bond. Changes of conformer and of hydrogen bonds, the moves of protons away from an intermediate's centre or within the reactants' and products' complexes, and a metal's uptake of water are all taken to be fast.", "barriers_and_rates": "The barrier is the largest rise in free energy along the path, from the separate reactants, their complex, or any intermediate that is reached before that rise's top. B3LYP-D4, with estimated thermal terms, judges which minima off the path are so reached. But where such a minimum seemed deep enough to raise the barrier, and its way in lay within about 30 kJ/mol of that top, ωB97M-V at 25 °C settles it for all methods. Every method's barrier is along the path that is lowest by ωB97M-V, which needn't be its own lowest. Rates are Eyring's, with no tunnelling or recrossing. The continuum is that of pure water at 25 °C at every temperature, which is a rough stand-in for a hot or concentrated bath, and its own entropy is counted in the energy. Bringing molecules together costs a gas's entropy here, so a barrier from the separate reactants probably grows too fast with temperature, by roughly 15 kJ/mol in 100 K, and these rates give no reliable activation energy."}, "known_errors": "These calculations missed their check against measurements, in every method. On 31 measured rates of molecules in water, ωB97M-V's barriers are 13 kJ/mol (17%) off on average, which is over a hundredfold in rate. It orders 49 of 53 clearly different pairs of molecules' rates rightly, but its differences are about as far off as the measured ones are large. Against 19 etch rates of Si, Ge and their compounds, each taken as one site's barrier, it's 27 kJ/mol (30%) off, and orders only 16 of 21 clear pairs rightly, so it doesn't predict selectivities. Its 22 activation energies are 30 kJ/mol (51%) too low on average. No molecule tested an oxidation, fluoride's attack on Si, or any bond of Si or Ge but Si–O, and nothing tested HfO₂, ZrO₂, a low-k film or any III–V compound but AlN. For Si–Si and Si–H bonds, ωB97M-V's barriers are 4 kJ/mol (5%) off on average against five etch rates of silicon, in baths with no oxidant. In our oxidations by peroxides, ωB97M-V is on average 14 kJ/mol (about 12% of the barrier) above CCSD(T) at 100 highest saddles whose O–O is over 1.7 Å, by up to 49, but on average level with it at 292 shorter ones. So a barrier with a long O–O is probably too high, and its choice between two mechanisms with unlike O–O lengths is unreliable. The products' complex is the lowest oxidised form that was found, which may lie further steps beyond the last saddle. In our own tests, three new searches in place of the one, with an earlier and less thorough way of following them up, moved 102 barriers by 4 kJ/mol (6%) on average, 13 of them by over 10, and by at most 26. Converging and vibrating the structures again in a triple-zeta basis on every atom moved 21 smaller cases' barriers by 1.2 kJ/mol (1.4%) on average, and by at most 4. The forces leave out the grid's response. Adding it, on a finer grid, moved 34 structures' free energies by 0.3 kJ/mol on average (0.4% of a typical barrier), and by at most 3.", "separate_reactants": {"about": "The zero of every level is the cluster alone at 1 mol/L, and the etchant together with its waters at 1 mol/L, each in the continuum. The etchant's waters are arranged as in a further search, for forms with fewer hydrogen bonds, whose softer vibrations lower the free energy. ", "cluster": {"centre": "Si1", "centre's_charge": 0.39, "centre's_neighbours": [{"atoms": "Si1–Si2", "group": "SiH₃, which leaves", "length_ang": 2.348, "bond_order": 1.01, "charge": 0.39}, {"atoms": "Si1–H3", "group": "H", "length_ang": 1.487, "bond_order": 0.96, "charge": -0.13, "angle_from_the_leaving_atom": 110}, {"atoms": "Si1–H4", "group": "H", "length_ang": 1.487, "bond_order": 0.96, "charge": -0.13, "angle_from_the_leaving_atom": 110}, {"atoms": "Si1–H5", "group": "H", "length_ang": 1.487, "bond_order": 0.96, "charge": -0.13, "angle_from_the_leaving_atom": 110}], "highest_filled_eV": -10.248, "lowest_empty_eV": 1.155}, "etchant_with_its_waters": {"molecules": "HO₂⁻ + 3 H₂O", "highest_filled_eV": -8.871, "imaginary_modes_counted_as_real_per_cm": ["54i"]}}, "mechanism": "oxidation in several steps", "lowest_path_found": [{"point": "the reactants' complex", "molecules": "Si₂H₆ + HO₂⁻ + 3 H₂O", "free_energy_at_25_C_kJ_per_mol": {"ωB97M-V": 40.2, "PBE0-D3(BJ)": 42.2, "r²SCAN-D4": 38.6, "LC-ωPBE-D3(BJ)": 45.7, "CCSD(T)": 45.4, "ωB97M-V in C-PCM": 36.7}, "energy_without_thermal_terms_by_ωB97M-V_kJ_per_mol": -24.2, "centre": "Si1", "centre's_charge": 0.4, "centre's_neighbours": [{"atoms": "Si1–Si2", "group": "SiH₃, which leaves", "length_ang": 2.336, "bond_order": 1.01, "charge": 0.4}, {"atoms": "Si1–H8", "group": "H", "length_ang": 1.489, "bond_order": 0.95, "charge": -0.15, "angle_from_the_leaving_atom": 112}, {"atoms": "Si1–H9", "group": "H", "length_ang": 1.485, "bond_order": 0.96, "charge": -0.14, "angle_from_the_leaving_atom": 113}, {"atoms": "Si1–H10", "group": "H", "length_ang": 1.498, "bond_order": 0.92, "charge": -0.17, "angle_from_the_leaving_atom": 111}]}, {"point": "saddle 1", "what": "Between the two ends of its descents, Si2–O3 forms.", "unstable_mode_per_cm": "64i", "that_mode_mostly_changes": ["Si2–O3"], "free_energy_at_25_C_kJ_per_mol": {"ωB97M-V": 45.0, "PBE0-D3(BJ)": 47.2, "r²SCAN-D4": 43.7, "LC-ωPBE-D3(BJ)": 52.0, "CCSD(T)": 50.3, "ωB97M-V in C-PCM": 39.1}, "energy_without_thermal_terms_by_ωB97M-V_kJ_per_mol": -23.8, "centre": "Si1", "centre's_charge": 0.37, "centre's_neighbours": [{"atoms": "Si1–Si2", "group": "SiH₃(O), which leaves", "length_ang": 2.341, "bond_order": 0.99, "charge": 0.45}, {"atoms": "Si1–H8", "group": "H", "length_ang": 1.492, "bond_order": 0.95, "charge": -0.15, "angle_from_the_leaving_atom": 112}, {"atoms": "Si1–H9", "group": "H", "length_ang": 1.49, "bond_order": 0.96, "charge": -0.14, "angle_from_the_leaving_atom": 110}, {"atoms": "Si1–H10", "group": "H", "length_ang": 1.492, "bond_order": 0.95, "charge": -0.15, "angle_from_the_leaving_atom": 114}], "other_changing_bonds": [{"atoms": "Si2–O3", "length_ang": 2.278, "bond_order": 0.17}]}, {"point": "intermediate 1", "what": "an intermediate with the bond whole", "molecules": "Si₂H₇O₂⁻ + 3 H₂O", "free_energy_at_25_C_kJ_per_mol": {"ωB97M-V": 33.5, "PBE0-D3(BJ)": 36.2, "r²SCAN-D4": 32.3, "LC-ωPBE-D3(BJ)": 41.5, "CCSD(T)": 38.2, "ωB97M-V in C-PCM": 25.9}, "energy_without_thermal_terms_by_ωB97M-V_kJ_per_mol": -31.8, "centre": "Si1", "centre's_charge": 0.34, "centre's_neighbours": [{"atoms": "Si1–Si2", "group": "SiH₃(O), which leaves", "length_ang": 2.35, "bond_order": 0.98, "charge": 0.5}, {"atoms": "Si1–H8", "group": "H", "length_ang": 1.49, "bond_order": 0.95, "charge": -0.15, "angle_from_the_leaving_atom": 117}, {"atoms": "Si1–H9", "group": "H", "length_ang": 1.494, "bond_order": 0.96, "charge": -0.15, "angle_from_the_leaving_atom": 110}, {"atoms": "Si1–H10", "group": "H", "length_ang": 1.494, "bond_order": 0.96, "charge": -0.15, "angle_from_the_leaving_atom": 109}]}, {"point": "saddle 2", "what": "Between the two ends of its descents, Si1–O3 forms, Si1–Si2 breaks and O3–O4 breaks.", "unstable_mode_per_cm": "383i", "that_mode_mostly_changes": ["O3–O4", "Si1–O3"], "free_energy_at_25_C_kJ_per_mol": {"ωB97M-V": 64.3, "PBE0-D3(BJ)": 57.9, "r²SCAN-D4": 34.7, "LC-ωPBE-D3(BJ)": 88.6, "CCSD(T)": 57.9, "ωB97M-V in C-PCM": 55.3}, "energy_without_thermal_terms_by_ωB97M-V_kJ_per_mol": 4.8, "centre": "Si1", "centre's_charge": 0.24, "centre's_neighbours": [{"atoms": "Si1–Si2", "group": "SiH₃(O), which leaves", "length_ang": 2.491, "bond_order": 0.67, "charge": 0.71}, {"atoms": "Si1–O3", "group": "O(O)(Si)", "length_ang": 2.613, "bond_order": 0.14, "charge": -0.57, "hydrogen_bonds_accepted": 1, "angle_from_the_leaving_atom": 40}, {"atoms": "Si1–H8", "group": "H", "length_ang": 1.503, "bond_order": 0.94, "charge": -0.16, "angle_from_the_leaving_atom": 105}, {"atoms": "Si1–H9", "group": "H", "length_ang": 1.499, "bond_order": 0.95, "charge": -0.16, "angle_from_the_leaving_atom": 119}, {"atoms": "Si1–H10", "group": "H", "length_ang": 1.498, "bond_order": 0.95, "charge": -0.16, "angle_from_the_leaving_atom": 117}], "other_changing_bonds": [{"atoms": "Si2–O3", "length_ang": 1.759, "bond_order": 0.55}, {"atoms": "O3–O4", "length_ang": 1.59, "bond_order": 0.85}], "other_imaginary_modes_counted_as_real_per_cm": ["12i"]}, {"point": "the products' complex", "molecules": "SiH₃O⁻ + SiH₄O + 3 H₂O", "free_energy_at_25_C_kJ_per_mol": {"ωB97M-V": -493.4, "PBE0-D3(BJ)": -471.7, "r²SCAN-D4": -487.6, "LC-ωPBE-D3(BJ)": -480.0, "CCSD(T)": -500.1, "ωB97M-V in C-PCM": -499.8}, "energy_without_thermal_terms_by_ωB97M-V_kJ_per_mol": -556.0, "centre": "Si1", "centre's_charge": 1.01, "centre's_neighbours": [{"atoms": "Si1–Si2", "group": "SiH₃(O), which leaves", "length_ang": 4.533, "bond_order": 0, "charge": 1.02}, {"atoms": "Si1–O5", "group": "O", "length_ang": 1.615, "bond_order": 0.88, "charge": -1.02, "hydrogen_bonds_accepted": 3}, {"atoms": "Si1–H8", "group": "H", "length_ang": 1.495, "bond_order": 0.88, "charge": -0.22}, {"atoms": "Si1–H9", "group": "H", "length_ang": 1.495, "bond_order": 0.89, "charge": -0.21}, {"atoms": "Si1–H10", "group": "H", "length_ang": 1.495, "bond_order": 0.89, "charge": -0.21}], "imaginary_modes_counted_as_real_per_cm": ["15i", "10i"]}], "barrier": {"at_25_C_kJ_per_mol": {"ωB97M-V": 64.3, "PBE0-D3(BJ)": 57.9, "r²SCAN-D4": 43.7, "LC-ωPBE-D3(BJ)": 88.6, "CCSD(T)": 57.9, "ωB97M-V in C-PCM": 55.3}, "range_over_the_methods_kJ_per_mol": 44.9, "that_range_as_percent_of_ωB97M-V's_barrier": 70, "by_ωB97M-V_it_runs": "from the separate reactants to saddle 2", "its_parts_by_ωB97M-V_kJ_per_mol": {"energy_in_a_vacuum": -56.6, "the_continuum": 61.4, "zero_point_energy": 7.8, "thermal_enthalpy": -2.4, "minus_T_times_entropy": 54.1}, "the_same_rise_by_the_structures'_B3LYP-D4_kJ_per_mol": 73.7}, "rates": [{"celsius": 25, "barrier_by_ωB97M-V_kJ_per_mol": 64.3, "log10_of_the_rate_per_second_with_1_mol_per_L_of_etchant": {"ωB97M-V": 1.5, "PBE0-D3(BJ)": 2.7, "r²SCAN-D4": 5.1, "LC-ωPBE-D3(BJ)": -2.7, "CCSD(T)": 2.6, "ωB97M-V in C-PCM": 3.1}, "log10_of_the_dilute_rate_constant_from_the_separate_reactants_by_ωB97M-V_L_per_mol_s": 1.5}, {"celsius": 80, "barrier_by_ωB97M-V_kJ_per_mol": 73.9, "log10_of_the_rate_per_second_with_1_mol_per_L_of_etchant": {"ωB97M-V": 1.9, "PBE0-D3(BJ)": 2.9, "r²SCAN-D4": 4.8, "LC-ωPBE-D3(BJ)": -1.7, "CCSD(T)": 2.9, "ωB97M-V in C-PCM": 3.3}}], "another_path": {"mechanism": "oxidation in several steps", "points": ["the reactants' complex", {"point": "saddle 3", "what": "Between the two ends of its descents, Si1–O3 forms.", "unstable_mode_per_cm": "56i", "that_mode_mostly_changes": ["Si1–O3"], "free_energy_at_25_C_kJ_per_mol": {"ωB97M-V": 43.4, "PBE0-D3(BJ)": 45.6, "r²SCAN-D4": 42.2, "LC-ωPBE-D3(BJ)": 50.4, "CCSD(T)": 48.9, "ωB97M-V in C-PCM": 38.1}, "energy_without_thermal_terms_by_ωB97M-V_kJ_per_mol": -25.0, "centre": "Si1", "centre's_charge": 0.46, "centre's_neighbours": [{"atoms": "Si1–Si2", "group": "SiH₃, which leaves", "length_ang": 2.342, "bond_order": 0.99, "charge": 0.36}, {"atoms": "Si1–O3", "group": "O(O)", "length_ang": 2.249, "bond_order": 0.18, "charge": -0.53, "hydrogen_bonds_accepted": 2, "angle_from_the_leaving_atom": 81}, {"atoms": "Si1–H8", "group": "H", "length_ang": 1.487, "bond_order": 0.94, "charge": -0.16, "angle_from_the_leaving_atom": 117}, {"atoms": "Si1–H9", "group": "H", "length_ang": 1.527, "bond_order": 0.85, "charge": -0.23, "angle_from_the_leaving_atom": 101}, {"atoms": "Si1–H10", "group": "H", "length_ang": 1.489, "bond_order": 0.93, "charge": -0.16, "angle_from_the_leaving_atom": 116}]}, {"point": "intermediate 2", "what": "an adduct", "molecules": "Si₂H₇O₂⁻ + 3 H₂O", "free_energy_at_25_C_kJ_per_mol": {"ωB97M-V": 32.2, "PBE0-D3(BJ)": 35.4, "r²SCAN-D4": 30.2, "LC-ωPBE-D3(BJ)": 40.7, "CCSD(T)": 37.6, "ωB97M-V in C-PCM": 26.4}, "energy_without_thermal_terms_by_ωB97M-V_kJ_per_mol": -32.7, "centre": "Si1", "centre's_charge": 0.52, "centre's_neighbours": [{"atoms": "Si1–Si2", "group": "SiH₃, which leaves", "length_ang": 2.35, "bond_order": 0.97, "charge": 0.33}, {"atoms": "Si1–O3", "group": "O(O)", "length_ang": 1.963, "bond_order": 0.32, "charge": -0.53, "hydrogen_bonds_accepted": 2, "angle_from_the_leaving_atom": 94}, {"atoms": "Si1–H8", "group": "H", "length_ang": 1.564, "bond_order": 0.78, "charge": -0.28, "angle_from_the_leaving_atom": 90}, {"atoms": "Si1–H9", "group": "H", "length_ang": 1.501, "bond_order": 0.89, "charge": -0.19, "angle_from_the_leaving_atom": 120}, {"atoms": "Si1–H10", "group": "H", "length_ang": 1.495, "bond_order": 0.91, "charge": -0.18, "angle_from_the_leaving_atom": 118}]}, {"point": "saddle 4", "what": "Between the two ends of its descents, Si2–O3 forms, Si1–Si2 breaks and O3–O4 breaks.", "unstable_mode_per_cm": "550i", "that_mode_mostly_changes": ["O3–O4", "Si2–O3"], "free_energy_at_25_C_kJ_per_mol": {"ωB97M-V": 70.2, "PBE0-D3(BJ)": 63.4, "r²SCAN-D4": 29.4, "LC-ωPBE-D3(BJ)": 100.0, "CCSD(T)": 60.2, "ωB97M-V in C-PCM": 65.3}, "energy_without_thermal_terms_by_ωB97M-V_kJ_per_mol": 11.0, "centre": "Si1", "centre's_charge": 0.67, "centre's_neighbours": [{"atoms": "Si1–Si2", "group": "SiH₃, which leaves", "length_ang": 2.463, "bond_order": 0.7, "charge": 0.32}, {"atoms": "Si1–O3", "group": "O(O)", "length_ang": 1.785, "bond_order": 0.48, "charge": -0.58, "hydrogen_bonds_accepted": 2, "angle_from_the_leaving_atom": 72}, {"atoms": "Si1–H8", "group": "H", "length_ang": 1.545, "bond_order": 0.78, "charge": -0.25, "angle_from_the_leaving_atom": 83}, {"atoms": "Si1–H9", "group": "H", "length_ang": 1.498, "bond_order": 0.9, "charge": -0.19, "angle_from_the_leaving_atom": 127}, {"atoms": "Si1–H10", "group": "H", "length_ang": 1.494, "bond_order": 0.91, "charge": -0.19, "angle_from_the_leaving_atom": 121}], "other_changing_bonds": [{"atoms": "Si2–O3", "length_ang": 2.551, "bond_order": 0.19}, {"atoms": "O3–O4", "length_ang": 1.673, "bond_order": 0.75}]}, "the products' complex"], "barrier_at_25_C_kJ_per_mol": {"ωB97M-V": 70.2, "PBE0-D3(BJ)": 63.4, "r²SCAN-D4": 42.2, "LC-ωPBE-D3(BJ)": 100.0, "CCSD(T)": 60.2, "ωB97M-V in C-PCM": 65.3}}, "net_reaction": {"about": "That bond's reaction with the neutral reagent, between separate molecules in the continuum with no explicit water, each at 1 mol/L but for water, which is pure. The path's own products may differ from these, as by taking up water. Against eight measured equilibria, ωB97M-V's net reactions are 28 kJ/mol (109%) too favourable for the four in which HF replaces a borate's OH, and 6 (47%) off on average for the rest.", "smiles": "OO + [SiH3][SiH3] >> O + [SiH3]O[SiH3]", "free_energy_at_25_C_kJ_per_mol": {"ωB97M-V": -502.7, "PBE0-D3(BJ)": -475.6, "r²SCAN-D4": -489.2, "LC-ωPBE-D3(BJ)": -490.9, "CCSD(T)": -512.1, "ωB97M-V in C-PCM": -504.9}, "energy_without_thermal_terms_by_ωB97M-V_kJ_per_mol": -517.6}, "starts_in_the_search": 7853, "series": ["Si–SiH₃, with H or SiH₃ on the centre, in which what changes is the number of SiH₃ groups on the centre", "Si–SiH₃, with H or OH on the centre, in which what changes is the number of OH groups on the centre", "Si–SiH₃, with H or F on the centre, in which what changes is the number of F groups on the centre", "MH₃–M′H₃, in which what changes is the elements M and M′", "Si–SiH₃, with H or NH₂ on the centre, in which what changes is the number of NH₂ groups on the centre", "SiH₃–SiH₃ with each etchant"], "structures_ang": {"the separate cluster": ["Si 0.959 0.636 -0.232", "Si -0.959 -0.636 0.233", "H 0.786 1.385 -1.506", "H 1.211 1.614 0.860", "H 2.148 -0.247 -0.360", "H -1.225 -1.594 -0.873", "H -0.777 -1.407 1.492", "H -2.143 0.249 0.387"], "the reactants' complex": ["Si -0.292 0.691 -2.352", "Si -1.142 2.071 -0.669", "O -0.453 -0.551 0.120", "O -1.602 -1.448 0.046", "O 1.643 -2.046 -0.065", "O 2.222 -1.292 2.578", "O -0.231 0.086 2.628", "H -1.117 -0.531 -2.556", "H 1.127 0.321 -2.123", "H -0.317 1.398 -3.672", "H -2.412 1.550 -0.104", "H -1.462 3.427 -1.216", "H -0.154 2.298 0.416", "H -1.831 -1.419 -0.900", "H 2.203 -1.658 -0.753", "H 0.806 -1.458 -0.043", "H 1.402 -0.763 2.708", "H 2.139 -1.598 1.647", "H -0.166 1.051 2.667", "H -0.364 -0.129 1.641"], "saddle 1": ["Si 0.426 -1.486 2.283", "Si 1.882 -0.064 1.126", "O 0.223 -0.253 -0.424", "O 0.250 -1.475 -1.214", "O 0.590 1.581 -2.283", "O -2.330 0.262 -0.028", "O -2.178 2.091 -2.163", "H -0.163 -2.536 1.400", "H -0.712 -0.710 2.850", "H 1.066 -2.205 3.422", "H 2.975 0.170 2.163", "H 1.414 1.336 0.937", "H 2.686 -0.667 0.031", "H -0.024 -2.155 -0.572", "H 0.499 0.888 -1.556", "H 1.136 2.281 -1.895", "H -1.357 0.025 -0.151", "H -2.816 -0.554 -0.215", "H -2.358 1.462 -1.428", "H -1.206 2.009 -2.284"], "intermediate 1": ["Si 1.294 2.531 0.441", "Si 0.448 1.309 -1.379", "O -1.636 0.694 0.530", "O -0.546 0.055 -0.183", "O 0.929 -1.167 1.703", "O -0.486 -3.535 1.117", "O -1.645 -2.211 -1.094", "H 0.829 2.144 1.802", "H 0.989 3.985 0.280", "H 2.785 2.432 0.456", "H -0.902 1.699 -1.900", "H 1.243 2.169 -2.399", "H 1.090 0.010 -1.761", "H 0.390 -0.660 1.034", "H -2.197 1.031 -0.193", "H 0.738 -0.744 2.552", "H 0.046 -2.770 1.430", "H -0.931 -3.178 0.317", "H -1.213 -2.445 -1.930", "H -1.225 -1.346 -0.822"], "saddle 2": ["Si 1.914 -0.113 1.467", "Si -0.280 -1.068 2.160", "O -0.444 -0.627 0.465", "O -1.859 -0.857 -0.223", "O 0.095 1.979 -2.568", "O 0.737 -0.638 -2.038", "O -2.215 1.822 -0.948", "H 2.774 -0.174 2.698", "H 2.709 -0.830 0.418", "H 1.942 1.327 1.057", "H -0.369 -0.121 3.331", "H 0.345 -2.334 2.686", "H -1.745 -1.538 2.174", "H -2.354 -1.195 0.553", "H -0.129 2.050 -3.508", "H 0.383 1.041 -2.444", "H 1.685 -0.833 -1.980", "H 0.403 -0.709 -1.114", "H -2.160 0.884 -0.659", "H -1.430 1.934 -1.528"], "the products' complex": ["Si -1.868 1.797 0.244", "Si 0.614 -1.435 2.230", "O -0.237 -1.444 0.822", "O 0.903 -2.215 -1.647", "O -0.713 0.788 -0.262", "O -0.241 0.104 -2.766", "O 1.884 1.391 -0.033", "H -1.317 3.103 0.722", "H -2.851 2.125 -0.833", "H -2.655 1.229 1.381", "H 2.080 -1.382 1.988", "H 0.308 -2.688 2.963", "H 0.238 -0.268 3.072", "H 0.564 -1.438 -2.144", "H -0.463 -0.526 0.392", "H 0.555 -2.063 -0.742", "H 0.418 0.728 -3.103", "H -0.450 0.424 -1.837", "H 0.911 1.192 -0.118", "H 2.322 0.580 -0.330"], "saddle 3": ["Si -1.445 1.551 0.010", "Si 0.252 2.331 -1.404", "O 0.183 0.112 0.590", "O 1.179 0.635 1.513", "O 1.471 -1.426 -1.119", "O 0.153 -3.634 0.030", "O -0.957 -1.866 1.925", "H -1.358 1.918 1.448", "H -2.613 2.441 -0.410", "H -2.021 0.223 -0.335", "H 0.411 1.414 -2.568", "H 1.577 2.386 -0.718", "H 0.007 3.694 -1.958", "H 1.681 1.261 0.961", "H 0.988 -0.800 -0.494", "H 1.167 -1.177 -2.005", "H 0.648 -2.943 -0.464", "H -0.276 -3.120 0.750", "H -0.528 -1.083 1.459", "H -0.521 -1.916 2.789"], "intermediate 2": ["Si -0.741 0.102 1.769", "Si -0.282 2.253 0.941", "O -0.363 -0.774 0.053", "O -1.322 -0.416 -0.982", "O 2.091 -0.320 -0.939", "O -0.553 -3.458 0.069", "O 0.416 0.661 -2.884", "H -0.938 0.694 3.203", "H 0.381 -0.807 2.182", "H -2.143 -0.405 1.660", "H -1.420 3.175 1.240", "H 0.020 2.411 -0.510", "H 0.891 2.819 1.675", "H -0.753 0.011 -1.669", "H 1.218 -0.550 -0.514", "H 2.509 -1.170 -1.142", "H -0.472 -2.466 0.097", "H -0.115 -3.760 0.878", "H 0.404 1.627 -2.811", "H 1.171 0.375 -2.315"], "saddle 4": ["Si 0.057 -1.425 -1.639", "Si 1.926 -1.408 -0.034", "O -0.298 -0.207 -0.382", "O -1.729 0.645 -0.547", "O -1.652 2.204 1.707", "O 1.115 2.189 -0.382", "O -0.853 -0.507 2.373", "H 0.854 -2.590 -2.266", "H -1.245 -2.154 -1.511", "H 0.065 -0.514 -2.823", "H 3.132 -1.329 -0.913", "H 1.920 -2.777 0.563", "H 2.153 -0.455 1.086", "H -2.350 -0.070 -0.325", "H -0.825 2.706 1.653", "H -1.687 1.697 0.856", "H 0.567 2.792 -0.904", "H 0.618 1.339 -0.388", "H -0.618 -0.557 1.422", "H -1.151 0.420 2.454"]}, "run_times": ["search by a learned potential (OrbMol-v2) plus a model of solvation, 2 runs (12 to 20 atoms): 329 to 972 s each on 16 vCPUs (AMD EPYC, Intel Xeon).", "convergence of saddles, with the descents to their ends, by B3LYP-D4 in C-PCM water, in PySCF, 5 runs (20 atoms): 407 to 641 s each on 8 vCPUs (AMD EPYC, Intel Xeon).", "relaxation of the lowest candidates by B3LYP-D4 in C-PCM water, in PySCF, 4 runs (20 atoms): 217 to 328 s each on 8 vCPUs (AMD EPYC, Intel Xeon).", "vibrations by B3LYP-D4 in C-PCM water, in PySCF, 8 runs (20 atoms): 203 to 381 s each on 16 vCPUs (AMD EPYC, Intel Xeon).", "def2-TZVPD single points in PySCF, in four functionals in SMD water, and in ωB97M-V also in C-PCM and a vacuum, 15 runs (3 to 20 atoms): 18 to 372 s each on 4 vCPUs (AMD EPYC, Intel Xeon).", "search by a learned potential (OrbMol-v2) plus a model of solvation, 4 runs (3 to 9 atoms): 10 to 188 s each on 4 vCPUs (AMD EPYC, Intel Xeon).", "relaxation of the lowest candidates by B3LYP-D4 in C-PCM water, in PySCF, 5 runs (3 to 12 atoms): 16 to 139 s each on 4 vCPUs (AMD EPYC).", "vibrations by B3LYP-D4 in C-PCM water, in PySCF, 5 runs (3 to 12 atoms): 7 to 170 s each on 4 vCPUs (AMD EPYC)."]}